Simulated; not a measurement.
{"formula": "EuSe", "space_group": "Fm-3m", "property": "the optical frequencies, with the atoms that move in each", "method": {"name": "lattice dynamics at Γ, starting from the crystal as relaxed in PBE", "program": "our DFT code", "run_in": "PBE", "as_run": ["Our DFT code calculated the vibrations at Γ by perturbation theory in PBE, for the relaxed crystal, in its magnetic order."], "in_general": "The harmonic frequencies at the zone centre of the primitive cell are calculated in the ground state's own method and magnetic order, for a metal or an insulator. They leave out the longitudinal shift, anharmonicity and the rest of the zone, so they can't show that a crystal is stable. Against 15 or more crystals' measurements, r²SCAN's and HSE06's highest frequency was typically 2 or 3% off, more if soft. Our DFT code gives the force constants, or VASP the forces on displaced atoms, from which our own scripts take them. The scripts impose the crystal's symmetry and the acoustic sum rule, and find the modes.", "caveats": ["The ground state's runs didn't search the filling of the open d or f shell, so a state of lower energy, perhaps with a gap, may have been missed."]}, "notes": ["Our DFT code calculated the vibrations at Γ by perturbation theory in PBE, for the relaxed crystal, in its magnetic order."], "values": {"lowest_optical_vibration_at_Γ_in_cm⁻¹": 133, "highest_vibration_at_Γ_without_the_longitudinal_shift_in_cm⁻¹": 133}, "structure": {"cell": {"a": 6.109}, "sites": [["Eu", "4a", 0, 0, 0], ["Se", "4b", 0.5, 0.5, 0.5]], "relaxed_in": "PBE", "starting_structure": "a measured one from the Crystallography Open Database"}, "notes_on_the_results": {"notes": ["Optical vibrations at Γ in cm⁻¹: 133 (×3). Its kinetic energy is 66% Se and 34% Eu.", "Each element's frequency in cm⁻¹, if one of its atoms moved in every primitive cell, all in step, with the other atoms held, as a root mean square over sites and directions: Eu 77 and Se 107. The root mean square of all the frequencies at Γ, with the three acoustic ones as zero, is 94 cm⁻¹."]}, "run_times": {"this_calculation": ["Our DFT code, PBE DFPT Γ-point phonons with their ground state (2 atoms, 15×15×15 k-mesh, spin-polarised): 18 s on 16 vCPUs (AMD EPYC)."]}}